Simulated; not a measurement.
{"formula": "Ba3InSe4Br", "space_group": "I4/mcm", "property": "point defect", "of": {"defect": "V on In's site"}, "method": {"name": "HSE06 supercell at one k-point, with the atoms held where r²SCAN+rVV10 left them after a search in PBEsol, and corrected for its size", "program": "VASP 6.6.1, with our DFT code for the band gap and the permittivities, and pydefect 0.10.1 for the correction", "known_error": "Twelve levels of V to Ni in five semiconductors, none an oxide or halide, lay 0.2 eV too near the valence band on average and up to 0.75."}, "notes": ["Charges from +2 to −4 were calculated, in a supercell of 54 atoms whose images lie 9.7 Å apart. There, at one mean-value k-point, away from Γ, VASP relaxed 37 defect structures with PBEsol, and then, with r²SCAN+rVV10, the best at each charge that the defect held. A relaxation stops, often at its first step in the second functional, once it is predicted to gain under 4 meV more in the first or 8 meV in the second, and that gain is counted. One that runs out of steps may have up to 50 meV left. The size correction (after Kumagai and Oba) uses a static permittivity of 16 to 20 by axis.", "Only the nearest neighbours are listed, so longer bonds may be left out.", "The remaining notes are on the crystal's structure and ground state.", "The gap in r²SCAN+rVV10 is typically 20 to 30% too narrow, by our tests."], "caution": "Some of these results are doubtful; see the notes after them.", "structure": {"cell": {"a": 8.663, "c": 14.992}, "sites": [["Ba", "4a", 0, 0, 0.25], ["Ba", "8h", 0.1506, 0.6506, 0], ["In", "4b", 0, 0.5, 0.25], ["Se", "16l", 0.1614, 0.6614, 0.3578], ["Br", "4c", 0, 0, 0]], "relaxed_in": "r²SCAN+rVV10", "starting_structure": "a calculated one from the Open Quantum Materials Database"}, "values": {"host_band_gap_eV": 3.15, "stable_charges": [2, 1, 0, -1], "transition_levels": [{"charges": "+2/+1", "above_valence_band_eV": 0.4, "below_conduction_band_eV": 2.75}, {"charges": "+1/0", "above_valence_band_eV": 0.93, "below_conduction_band_eV": 2.22}, {"charges": "0/-1", "above_valence_band_eV": 2.35, "below_conduction_band_eV": 0.8}]}, "ground_state": {"method": "r²SCAN+rVV10", "program": "our DFT code", "energy_above_hull_meV_per_atom": 0, "magnetic_order": "none"}, "notes_on_the_results": {"notes": ["VASP then ran HSE06 on six of the defect's structures and on the perfect cell, with the atoms held. Those are the states that were stable in r²SCAN or might become so, with any other spin that lay lowest in PBEsol but that neither of the two could hold, and the hybrid hasn't tested any other charge. The valence-band top is the perfect cell's highest level, moved by r²SCAN's step from its k-point to the true top, and the gap of 3.1 eV is HSE06's by our DFT code.", "As the Fermi level rises through the gap, the defect's charge goes from +2 to +1, then 0, then −1. (+2/+1) lies 0.40 eV above the valence-band top and 2.75 eV below the conduction-band bottom. (+1/0) lies 0.93 eV above the valence-band top and 2.22 eV below the conduction-band bottom. (0/−1) lies 2.35 eV above the valence-band top and 0.80 eV below the conduction-band bottom.", "Counting from the valence-band top, the study from r²SCAN+rVV10's energies, in the same gap, has (+2/+1) at 0.80 eV; (+1/0) at 1.50 eV; (0/−1) at 2.15 eV.", "At a charge of +2, it has 4 Se at 2.28 Å, where In had 4 Se at 2.55 Å. At a charge of +1, with one unpaired electron and 87% of the atoms' spin on one V, it has 4 Se at 2.34 Å, where In had 4 Se at 2.55 Å. At a charge of 0, with two unpaired electrons and 95% of the atoms' spin on one V, it has 4 Se at 2.42 Å, where In had 4 Se at 2.55 Å. At a charge of −1, with three unpaired electrons and 95% of the atoms' spin on one V, it has 4 Se at 2.48 Å, where In had 4 Se at 2.55 Å.", "At a charge of −4 at least one starting structure didn't settle, or rearranged the whole cell, and is left out. Where V has a partly filled d or f shell, its levels are less sure, since its structures and spins come from semilocal functionals, and a hybrid too can misplace such a shell.", "HSE06 often makes so wide a gap too narrow, by a few tenths of an eV or, in the widest, by over 2 eV, so levels may lie further from one edge or both than is given, and one just inside the true gap may be missed."]}, "run_times": {"this_property": ["Our DFT code, r²SCAN single point, 2 runs (18 atoms): 13 s (16 k-points) and 21 s (75 k-points) on 4 vCPUs (AMD EPYC).", "Our DFT code, r²SCAN single point with band energies (18 atoms, 16 k-points, bands at 37 k-points): 15 s on 16 vCPUs (AMD EPYC).", "Our DFT code, r²SCAN single point with band energies, 2 runs (18 atoms, 16 k-points): 19 s (bands at 6 k-points) and 26 s (bands at 13 k-points) on 4 vCPUs (AMD EPYC).", "Our DFT code, HSE06 single point with band energies (18 atoms, 16 k-points, bands at 2 k-points): 2.0 min on 16 vCPUs (Intel Xeon).", "Our DFT code, r²SCAN single point with band energies (18 atoms, 32 k-points, bands at 4 k-points): 9 s on 4 vCPUs (AMD EPYC).", "Our DFT code, r²SCAN DFPT Γ-point phonons, permittivity and Born charges with their ground state (18 atoms, 32 k-points, further k-points of its own for the field's response): 92 s on 16 vCPUs (Intel Xeon).", "pydefect, finite-size charge corrections, 42 runs: 2 to 3 s each on 4 vCPUs (AMD EPYC), summing to 96 s.", "Its runs, timed or not, include those on the perfect crystal, and the semilocal search for the defect's structures."]}}